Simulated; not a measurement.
{"material": "Mo₃Ga on Ge(001)", "family": "metallic compounds on silicon and germanium", "design": {"semiconductor": "Ge", "face": "(001)", "contact": "Mo3Ga"}, "name": "Mo₃Ga on Ge(001)", "semiconductor": "Ge", "semiconductor_face": "(001)", "contact": "Mo3Ga", "contact_structure": "relaxed from COD 4003990", "contact_space_group": "Pm-3n", "spin": "none, so any magnetic order is left out", "terminating_element": null, "segregated_element": null, "method": "Periodic cells of alternating semiconductor and contact, each with two interfaces and its own orientation of the contact, which takes the strain. The learned potential PET-MAD chose each cell's endings and arrangement. Our DFT code then relaxed all but the semiconductor's middle in r²SCAN (PAW, 480 eV). A barrier joins r²SCAN's Fermi level to the bulk's HSE06 band edges through the electrostatic potential in that middle, with spin–orbit coupling in the valence edge. It and the interface energy are means of the cell's two interfaces. The interface energy is against the bulk semiconductor and the strained contact, whose strain energy is the learned potential's, at the chemical potentials given, which are in the middle of any range that is left free, and against the pure element for any added atoms. That with no reservoir has each cell at the potentials that favour it least, of those that the two crystals allow. A relaxation has settled once its forces are under 0.12 eV/Å and the next step promises under 0.03 eV, or once they are under 0.35 eV/Å and two steps have gained under 0.03 eV.", "check_against_measurements": {"summary": "This method failed its comparison with measurements on such contacts. Against published barriers of 12 compound contacts on Si and Ge, half of them sputtered nitrides and most with one reading, it was 0.30 eV off (root mean square). The difference between two contacts was 0.36 eV off, which is worse than the 0.26 eV of predicting none, and had the right sign in only 7 of 18 pairs that differ by 0.2 eV or more. Three of the nitrides, including the worst miss, had an amorphous layer at the interface, which the calculation lacks, but it fails without them too. SiGe and interface energies are unchecked. So these values are this method's, and aren't known to be a real contact's.", "properties": {}}, "known_limit": "In the comparison with measurements, six of the seven contacts on Ge whose electron barriers were calculated under 0.35 eV measure 0.49 to 0.60 eV. So a low calculated electron barrier on Ge, or a high one for holes, is probably not a real contact's.", "notes": ["with one cell, the barrier is that of the arrangement found, and another search could give a different one", "every interface is clean and at 0 K; the search lets the outer 3 to 4 Å of each crystal mix, which for a reactive metal can take up most or all of the contact, as that may be only 11 Å thick", "the search is short and can miss the lowest arrangement, and the barriers have no image lowering or band bending", "the k-mesh is shifted to leave out the zone's centre, so states at a band's very edge aren't sampled; a negative barrier means that the Fermi level lies in the band, and its size is rough", "VASP supplied the band edges' small steps from the k-mesh to the true extrema, and the spin–orbit shift"], "caution": "Some of these results are doubtful; see the notes after them.", "electron_barrier_eV": 0.56, "hole_barrier_eV": 0.1, "hse06_band_gap_eV": 0.65, "interface_energy_J_per_m2": 1.27, "interface_energy_with_no_reservoir_J_per_m2": 1.42, "values_are": "means over the cells", "cells_without_a_result": 0, "barrier_standard_error_eV": 0.15, "barrier_standard_error_is": "from the difference between a cell's two interfaces", "chemical_potentials_against_the_elements_eV": {"Ge": 0.0, "Mo": -0.13, "Ga": -0.38}, "cells": [{"contact_face": "(110)", "contact_strains_percent": [-0.5, -6.2], "area_angstrom2": 96.6, "formula": "Ga19Ge85Mo72", "electron_barrier_eV": 0.56, "hole_barrier_eV": 0.1, "interface_energy_J_per_m2": 1.27, "rough_electron_barriers_at_the_semiconductors_upper_and_lower_faces_from_the_field_in_its_middle_eV": [0.7, 0.41], "depth_of_the_deepest_atom_whose_bonding_differs_from_the_bulks_angstrom": 4.0, "k_mesh": [4, 2, 1], "largest_force_eV_per_angstrom": 0.108, "relaxation_settled": true, "thickest_mixed_layer_angstrom": 1.2, "contact_atoms": 91, "contact_atoms_over_3.6_angstrom_from_the_semiconductors": 54, "structure_from_the_learned_potential": {"lattice_angstrom": [[8.027, 0.0, 0.0], [0.0, 12.04, 0.0], [-0.025, -2.015, 33.585]], "species": ["Ga", "Ga", "Ga", "Ga", "Ga", "Ga", "Mo", "Mo", "Mo", "Mo", "Mo", "Mo", "Mo", "Mo", "Mo", "Mo", "Mo", "Mo", "Mo", "Mo", "Mo", "Mo", "Mo", "Mo", "Ge", "Ge", "Ge", "Ge", "Ge", "Ge", "Ga", "Ge", "Ge", "Ge", "Ge", "Ge", "Ge", "Ge", "Ge", "Ge", "Ge", "Ge", "Ge", "Ge", "Ge", "Ge", "Ge", "Ge", "Ge", "Ge", "Ge", "Ge", "Ge", "Ge", "Ge", "Ge", "Ge", "Ge", "Ge", "Ge", "Ge", "Ge", "Ge", "Ge", "Ge", "Ge", "Ge", "Ge", "Ge", "Ge", "Ge", "Ge", "Ge", "Ge", "Ge", "Ge", "Ge", "Ge", "Ge", "Ge", "Ge", "Ge", "Ge", "Ge", "Ge", "Ge", "Ge", "Ge", "Ge", "Ge", "Ge", "Ge", "Ge", "Ge", "Ge", "Ge", "Ge", "Ge", "Ge", "Ge", "Ge", "Ge", "Ge", "Ge", "Ge", "Ge", "Ge", "Ge", "Ge", "Ge", "Mo", "Mo", "Mo", "Mo", "Mo", "Mo", "Mo", "Mo", "Mo", "Mo", "Mo", "Mo", "Mo", "Mo", "Mo", "Mo", "Mo", "Mo", "Ga", "Ga", "Ga", "Ga", "Ga", "Ga", "Mo", "Mo", "Mo", "Mo", "Mo", "Mo", "Mo", "Mo", "Mo", "Mo", "Mo", "Mo", "Mo", "Mo", "Mo", "Mo", "Mo", "Mo", "Ga", "Ga", "Ga", "Ga", "Ga", "Ga", "Mo", "Mo", "Mo", "Mo", "Mo", "Mo", "Mo", "Mo", "Mo", "Mo", "Mo", "Mo", "Mo", "Mo", "Mo", "Mo", "Mo", "Mo"], "cartesian_positions_angstrom": [[6.715, 4.024, -13.918], [1.361, 12.019, -13.907], [5.32, 12.01, -13.917], [2.647, 4.015, -13.906], [4.028, 8.014, -13.867], [8.006, 8.022, -13.863], [3.303, 1.479, -13.005], [0.701, 2.515, -13.006], [6.06, 6.528, -12.915], [5.971, 9.506, -12.909], [3.378, 10.528, -12.905], [0.625, 5.506, -12.904], [6.017, 1.995, -12.261], [4.68, 4.009, -12.22], [7.357, 12.029, -12.22], [3.342, 6.008, -12.149], [0.664, 10.021, -12.144], [2.004, 8.018, -12.124], [4.828, 11.646, -11.164], [7.196, 4.388, -11.158], [2.09, 3.633, -11.118], [1.92, 0.369, -11.116], [4.631, 8.459, -11.11], [7.4, 7.58, -11.112], [3.882, 2.003, -10.512], [0.13, 1.998, -10.512], [5.298, 5.963, -10.35], [6.734, 10.088, -10.338], [1.363, 6.049, -10.275], [2.642, 9.993, -10.272], [6.02, 2.011, -9.362], [2.018, 8.019, -8.716], [6.045, 8.03, -8.726], [2.052, 11.994, -8.607], [1.953, 4.056, -8.609], [6.005, 4.268, -8.458], [6.036, 11.792, -8.458], [4.019, 7.982, -7.198], [0.024, 8.082, -7.189], [0.058, 11.979, -7.108], [3.952, 4.08, -7.112], [3.999, 11.965, -7.085], [8.039, 4.097, -7.084], [4.015, 2.006, -5.714], [4.01, 6.041, -5.669], [4.004, 9.971, -5.686], [-0.003, 2.015, -5.713], [0.012, 6.09, -5.684], [0.006, 10.02, -5.664], [6.02, 10.033, -4.257], [6.02, 2.007, -4.257], [6.02, 6.02, -4.257], [2.007, 10.033, -4.257], [2.007, 2.007, -4.257], [2.007, 6.02, -4.257], [6.02, 12.04, -2.838], [6.02, 4.013, -2.838], [6.02, 8.027, -2.838], [2.007, 12.04, -2.838], [2.007, 4.013, -2.838], [2.007, 8.027, -2.838], [0.0, 8.027, -1.419], [0.0, 0.0, -1.419], [0.0, 4.013, -1.419], [4.013, 8.027, -1.419], [4.013, 0.0, -1.419], [4.013, 4.013, -1.419], [0.0, 10.033, 0.0], [0.0, 2.007, 0.0], [0.0, 6.02, 0.0], [4.013, 10.033, 0.0], [4.013, 2.007, 0.0], [4.013, 6.02, 0.0], [2.007, 6.02, 1.419], [2.007, 10.033, 1.419], [2.007, 2.007, 1.419], [6.02, 6.02, 1.419], [6.02, 10.033, 1.419], [6.02, 2.007, 1.419], [2.007, 8.027, 2.838], [2.007, 12.04, 2.838], [2.007, 4.013, 2.838], [6.02, 8.027, 2.838], [6.02, 12.04, 2.838], [6.02, 4.013, 2.838], [4.013, 4.013, 4.257], [4.013, 8.027, 4.257], [4.013, 0.0, 4.257], [8.027, 4.013, 4.257], [8.027, 8.027, 4.257], [8.027, 0.0, 4.257], [4.042, 6.046, 5.749], [4.05, 10.021, 5.678], [4.074, 2.018, 5.67], [8.023, 5.995, 5.768], [7.941, 10.02, 5.666], [7.967, 2.014, 5.679], [6.021, 1.326, 7.087], [5.989, 10.713, 7.086], [1.971, 9.76, 7.017], [2.011, 2.263, 7.025], [6.023, 6.002, 7.295], [2.034, 5.996, 7.309], [1.979, 12.028, 7.952], [6.617, 7.962, 8.916], [5.361, 4.049, 8.923], [2.676, 8.068, 8.949], [1.272, 3.943, 8.963], [4.125, 12.025, 9.126], [7.863, 12.03, 9.128], [5.906, 10.338, 9.712], [6.078, 1.674, 9.715], [3.367, 5.572, 9.735], [0.579, 6.436, 9.749], [3.214, 2.421, 9.778], [0.732, 9.583, 9.778], [5.989, 6.002, 10.784], [4.645, 7.998, 10.768], [7.333, 4.002, 10.772], [3.318, 10.006, 10.824], [0.64, 2.0, 10.829], [1.977, 12.02, 10.821], [1.927, 7.493, 11.532], [2.023, 4.516, 11.533], [4.61, 3.503, 11.545], [7.364, 8.505, 11.543], [7.28, 11.5, 11.617], [4.697, 0.508, 11.618], [3.959, 6.01, 12.501], [8.02, 5.997, 12.504], [1.28, 10.006, 12.517], [2.674, 2.0, 12.521], [6.637, 2.004, 12.523], [5.342, 10.003, 12.523], [3.309, 8.503, 13.396], [5.989, 4.506, 13.396], [0.638, 0.481, 13.411], [3.313, 11.523, 13.412], [5.986, 7.5, 13.397], [0.642, 3.503, 13.397], [0.634, 8.001, 14.292], [3.319, 4.0, 14.293], [5.99, 12.02, 14.306], [1.975, 6.001, 14.302], [4.654, 1.994, 14.315], [7.324, 10.007, 14.313], [4.64, 9.509, 15.19], [7.322, 5.507, 15.196], [1.974, 1.498, 15.197], [1.976, 10.507, 15.197], [4.654, 6.499, 15.197], [7.337, 2.497, 15.191], [6.654, 8.002, 16.106], [1.312, 4.004, 16.102], [3.982, 12.023, 16.096], [2.641, 8.002, 16.103], [5.326, 4.004, 16.107], [7.997, 12.023, 16.096], [0.644, 6.499, 17.019], [3.322, 2.495, 17.009], [5.989, 10.506, 16.996], [0.629, 9.509, 17.009], [3.307, 5.505, 17.019], [5.989, 1.497, 16.996], [5.991, 6.0, 17.915], [0.644, 1.993, 17.882], [3.311, 10.006, 17.883], [7.336, 4.004, 17.916], [1.976, 12.02, 17.887], [4.645, 7.997, 17.917], [1.98, 7.499, 18.823], [4.652, 3.504, 18.803], [7.332, 11.522, 18.776], [7.328, 8.5, 18.805], [1.972, 4.504, 18.825], [4.649, 0.481, 18.778]]}, "structure_relaxed_in_r2scan": {"lattice_angstrom": [[8.027, 0.0, 0.0], [0.0, 12.04, 0.0], [-0.025, -2.016, 33.603]], "species": ["Ga", "Ga", "Ga", "Ga", "Ga", "Ga", "Mo", "Mo", "Mo", "Mo", "Mo", "Mo", "Mo", "Mo", "Mo", "Mo", "Mo", "Mo", "Mo", "Mo", "Mo", "Mo", "Mo", "Mo", "Ge", "Ge", "Ge", "Ge", "Ge", "Ge", "Ga", "Ge", "Ge", "Ge", "Ge", "Ge", "Ge", "Ge", "Ge", "Ge", "Ge", "Ge", "Ge", "Ge", "Ge", "Ge", "Ge", "Ge", "Ge", "Ge", "Ge", "Ge", "Ge", "Ge", "Ge", "Ge", "Ge", "Ge", "Ge", "Ge", "Ge", "Ge", "Ge", "Ge", "Ge", "Ge", "Ge", "Ge", "Ge", "Ge", "Ge", "Ge", "Ge", "Ge", "Ge", "Ge", "Ge", "Ge", "Ge", "Ge", "Ge", "Ge", "Ge", "Ge", "Ge", "Ge", "Ge", "Ge", "Ge", "Ge", "Ge", "Ge", "Ge", "Ge", "Ge", "Ge", "Ge", "Ge", "Ge", "Ge", "Ge", "Ge", "Ge", "Ge", "Ge", "Ge", "Ge", "Ge", "Ge", "Ge", "Mo", "Mo", "Mo", "Mo", "Mo", "Mo", "Mo", "Mo", "Mo", "Mo", "Mo", "Mo", "Mo", "Mo", "Mo", "Mo", "Mo", "Mo", "Ga", "Ga", "Ga", "Ga", "Ga", "Ga", "Mo", "Mo", "Mo", "Mo", "Mo", "Mo", "Mo", "Mo", "Mo", "Mo", "Mo", "Mo", "Mo", "Mo", "Mo", "Mo", "Mo", "Mo", "Ga", "Ga", "Ga", "Ga", "Ga", "Ga", "Mo", "Mo", "Mo", "Mo", "Mo", "Mo", "Mo", "Mo", "Mo", "Mo", "Mo", "Mo", "Mo", "Mo", "Mo", "Mo", "Mo", "Mo"], "cartesian_positions_angstrom": [[6.721, 4.041, -13.903], [1.344, 12.024, -13.927], [5.305, 11.995, -13.901], [2.655, 4.013, -13.928], [4.01, 8.023, -13.897], [8.017, 8.016, -13.899], [3.293, 1.472, -13.007], [0.706, 2.526, -13.007], [6.042, 6.55, -12.931], [5.986, 9.487, -12.928], [3.35, 10.529, -12.872], [0.646, 5.508, -12.874], [6.013, 1.999, -12.241], [4.673, 4.014, -12.207], [7.355, 12.026, -12.206], [3.337, 6.027, -12.166], [0.657, 10.01, -12.162], [1.998, 8.019, -12.123], [4.848, 11.648, -11.137], [7.174, 4.389, -11.133], [2.093, 3.649, -11.124], [1.909, 0.352, -11.125], [4.632, 8.483, -11.13], [7.387, 7.556, -11.124], [3.87, 1.997, -10.528], [0.133, 2.003, -10.527], [5.265, 5.983, -10.378], [6.754, 10.059, -10.368], [1.357, 6.062, -10.239], [2.64, 9.981, -10.236], [6.015, 2.008, -9.365], [2.017, 8.019, -8.666], [6.045, 8.015, -8.728], [2.091, 12.008, -8.596], [1.921, 4.041, -8.598], [6.017, 4.286, -8.474], [6.024, 11.77, -8.472], [4.032, 8.001, -7.182], [0.01, 8.056, -7.168], [0.074, 11.974, -7.13], [3.939, 4.081, -7.132], [4.014, 11.979, -7.067], [8.026, 4.074, -7.065], [4.013, 2.023, -5.709], [4.017, 6.036, -5.676], [4.007, 9.982, -5.675], [-0.0, 1.992, -5.708], [0.009, 6.071, -5.672], [0.0, 10.021, -5.671], [6.02, 10.033, -4.257], [6.02, 2.007, -4.257], [6.02, 6.02, -4.257], [2.007, 10.033, -4.257], [2.007, 2.007, -4.257], [2.007, 6.02, -4.257], [6.02, 12.04, -2.838], [6.02, 4.013, -2.838], [6.02, 8.027, -2.838], [2.007, 12.04, -2.838], [2.007, 4.013, -2.838], [2.007, 8.027, -2.838], [0.0, 8.027, -1.419], [0.0, 0.0, -1.419], [0.0, 4.013, -1.419], [4.013, 8.027, -1.419], [4.013, 0.0, -1.419], [4.013, 4.013, -1.419], [0.0, 10.033, 0.0], [0.0, 2.007, 0.0], [0.0, 6.02, 0.0], [4.013, 10.033, 0.0], [4.013, 2.007, 0.0], [4.013, 6.02, 0.0], [2.007, 6.02, 1.419], [2.007, 10.033, 1.419], [2.007, 2.007, 1.419], [6.02, 6.02, 1.419], [6.02, 10.033, 1.419], [6.02, 2.007, 1.419], [2.007, 8.027, 2.838], [2.007, 12.04, 2.838], [2.007, 4.013, 2.838], [6.02, 8.027, 2.838], [6.02, 12.04, 2.838], [6.02, 4.013, 2.838], [4.013, 4.013, 4.257], [4.013, 8.027, 4.257], [4.013, 0.0, 4.257], [8.027, 4.013, 4.257], [8.027, 8.027, 4.257], [8.027, 0.0, 4.257], [4.042, 6.032, 5.739], [4.066, 10.023, 5.674], [4.079, 2.017, 5.66], [8.027, 6.008, 5.762], [7.942, 10.021, 5.657], [7.958, 2.016, 5.678], [6.01, 1.311, 7.062], [6.008, 10.724, 7.061], [1.974, 9.754, 7.008], [2.02, 2.277, 7.018], [6.026, 6.0, 7.288], [2.039, 5.991, 7.31], [1.98, 12.032, 7.965], [6.602, 7.971, 8.889], [5.368, 4.04, 8.89], [2.686, 8.058, 8.958], [1.254, 3.953, 8.974], [4.117, 12.019, 9.146], [7.87, 12.032, 9.148], [5.91, 10.352, 9.703], [6.074, 1.661, 9.708], [3.354, 5.555, 9.724], [0.579, 6.452, 9.739], [3.219, 2.431, 9.753], [0.725, 9.572, 9.761], [5.985, 6.003, 10.777], [4.636, 7.993, 10.755], [7.333, 4.013, 10.762], [3.318, 10.008, 10.808], [0.634, 2.0, 10.814], [1.977, 12.024, 10.815], [1.939, 7.463, 11.529], [2.014, 4.542, 11.535], [4.622, 3.498, 11.512], [7.349, 8.509, 11.513], [7.281, 11.485, 11.606], [4.696, 0.521, 11.606], [3.969, 6.006, 12.522], [8.008, 6.002, 12.52], [1.279, 9.988, 12.507], [2.673, 2.017, 12.51], [6.641, 1.999, 12.533], [5.334, 10.006, 12.531], [3.305, 8.507, 13.403], [5.988, 4.5, 13.416], [0.643, 0.482, 13.419], [3.307, 11.523, 13.419], [5.989, 7.506, 13.416], [0.644, 3.498, 13.402], [0.638, 8.007, 14.282], [3.31, 3.999, 14.284], [5.988, 12.022, 14.312], [1.976, 6.004, 14.317], [4.649, 1.991, 14.303], [7.329, 10.016, 14.301], [4.643, 9.504, 15.182], [7.317, 5.507, 15.19], [1.977, 1.49, 15.189], [1.973, 10.514, 15.189], [4.66, 6.499, 15.19], [7.334, 2.5, 15.183], [6.662, 8.007, 16.104], [1.304, 3.997, 16.108], [3.982, 12.021, 16.105], [2.646, 8.009, 16.108], [5.315, 3.998, 16.103], [7.995, 12.024, 16.104], [0.648, 6.502, 17.033], [3.32, 2.498, 17.024], [5.987, 10.511, 17.017], [0.631, 9.506, 17.025], [3.303, 5.504, 17.034], [5.989, 1.494, 17.017], [5.988, 6.003, 17.913], [0.639, 1.994, 17.91], [3.311, 10.012, 17.91], [7.322, 3.999, 17.924], [1.975, 12.022, 17.893], [4.654, 8.007, 17.926], [1.983, 7.513, 18.805], [4.662, 3.498, 18.805], [7.316, 11.519, 18.785], [7.315, 8.507, 18.805], [1.968, 4.492, 18.805], [4.662, 0.485, 18.785]]}}], "notes_on_the_results": {"notes": ["at hole barriers under 0.02 eV the Fermi level is inside r²SCAN's own valence band, whose holes may hold the barrier up", "the search could add or remove atoms at the chemical potentials given, as if from a reservoir, and the interface energy includes what that gained; had the two crystals been their only source, with pure elements left over, the same cells would give 1.42 J/m², or less if those elements reacted in turn"]}, "run_times": ["structure search with the learned potential PET-MAD (176 atoms): 845 s on 16 vCPUs (AMD EPYC).", "r²SCAN relaxation in our DFT code (176 atoms): 245 s on 16 vCPUs (Intel Xeon).", "r²SCAN single point in our DFT code (176 atoms): 277 s on 60 vCPUs (AMD EPYC)."]}